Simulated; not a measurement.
{"step": "Rh(acac)3* → Rh(CH3C(O)CHC(CH2)O)(acac)2* + H*", "covered_by": "acac*, 1 in the cell, or 0.6 a nm²", "abbreviations": {"acac": "acetylacetonate, C5H7O2"}, "face": "Rh(111)", "about": "Part of a network of reactions for the thermal atomic layer deposition of Rh on itself. The slab was cut from the crystal at rev-vdW-DF2's lattice (a = 3.811 Å), and is 6.6 Å thick, with its lowest 50% of atoms held. In rev-vdW-DF2's tests of this slab with Cl, CO and an adatom, a finer k-mesh than the energies' moved an energy of adsorption by up to 0.01 eV (0.6%), a wider cell (where the site was the same) by 0.04 eV (2.1%), and more held layers by 0.06 eV (3.0%), where the percentages are of those energies' mean size. The clean slab has no moment in rev-vdW-DF2, but r²SCAN+rVV10 has a magnetic state that is 3 meV an atom lower, which isn't used.", "method": "Plane-wave PAW DFT in our DFT code. rev-vdW-DF2 made the structures and vibrations, from starts that learned potentials proposed, and r²SCAN+rVV10, optB88-vdW and RPBE are single points on those structures. optB88-vdW is close kin to rev-vdW-DF2, so their agreement shows little. RPBE has no dispersion, so it binds large fragments too weakly, to the slab and to each other. A star marks what is adsorbed. Energies are electronic, with no zero-point energy unless they say so. PET-MAD ran with D3 dispersion. The slab is Rh100, with its lowest 50 atoms held, in a cell of 1.57 nm² by 27.5 Å, with a dipole correction. Its k-mesh is 2×2 shifted for structures and 3×3 for energies, which are extrapolated from a Gaussian smearing of 0.2 eV. Each energy had a search for lower electronic states. rev-vdW-DF2's also tested for a magnet, and the other methods have spin only where it found one. In a bond or a structure the slab's atoms are marked (s) and the layer's (l), and z is from the slab's highest atom under the layer alone. Atoms count as bonded within 1.22 times the sum of their covalent radii plus 0.1 Å, and hollows of different stacking aren't told apart. Wavenumbers are with the slab held still, so by the reduced mass the stretch of a bond to one of its atoms is too low, by up to about half where that atom is much the lighter. The layer is held still too, so the stretch of a heavy atom's bond to one of its light atoms can be several times too low. The layer's copies are spectators, and whatever the equation names is added to them. Every structure has that same count, which stay whole on the slab but are arranged anew, and its energy is taken against the layer alone, as its own search arranged it, which needn't be the lowest way. What is added can squeeze the spectators into the rest of a small cell, which can cost more than on a wide face at this coverage. Only a metal atom that is added, bare or in a complex, may bond to spectators, and not if one of its ligands is their like. Any other bond to one counts as another species, and so as another step. Whether such a layer would form, or last at a process's temperature, isn't tested here. Each reactant and product is at its lowest found, in a cell of its own with the whole layer. But Rh(acac)3* was sought by landing the free molecule, so a lower form may lie behind a barrier. A path may pass through such a form, and the values still count from the given one.", "the_layer_alone_in_rev-vdW-DF2": {"copies_by_their_bonds": {"C to 1 Rh (×3); O to 1 Rh; O to 2 Rh": 1}}, "search": "The learned potential PET-MAD began 18 scans and 40 guesses with the bonds half made, tried tops in 64 further arrangements of the spectators, and refined the lowest. DFT tried 3 of its lowest paths, and a lower one may exist. Moves between sites, of the spectators too, are taken to be faster than the step.", "known_errors": ["Against 15 barriers of small molecules on Ru, Rh, Ir and NiAl, derived from measurements (three are those of functionals that match molecular beams, one of them RPBE), the mean absolute error was 0.41 eV (46% of the mean size) in rev-vdW-DF2, 0.50 (55%) in r²SCAN+rVV10, 0.35 (39%) in optB88-vdW and 0.16 (18%) in RPBE. On average rev-vdW-DF2 put the 7 from the gas 0.56 eV (77%) too low, the 5 splittings on the surface 0.29 eV (31%) too low and the 3 recombinations 0.28 eV (22%) too high. In rev-vdW-DF2, 29 differences between them of over 0.2 eV (0.87 on average) were 58% off, and 86% had the right sign. So rev-vdW-DF2 missed our pass mark (0.2 eV and 25%, with differences under 50% off and 85% right in sign). RPBE met it. Trends between faces are barely tested. No measured case had a halogen, a precursor or a large ligand, or was on Mo or a silicide.", "In all 26 whole reactions that were checked against tabulated enthalpies (of metal halides, carbonyls and RuO₄), all four methods put the way from the gaseous precursor to the film too far uphill, by a mean 1.6 to 1.9 eV a molecule (47% to 57% of the mean size). Their spread doesn't show this error, and how it's shared among the steps is unknown.", "That check is of clean faces. Among spectators only two values were checked, water's binding among O on Ru and CO's barrier to burning among O on Rh (with 0.44 of a layer, against the measured 0.5), and the mean absolute error was 0.18 eV (20% of the mean size) in rev-vdW-DF2, 0.33 (37%) in r²SCAN+rVV10, 0.18 (21%) in optB88-vdW and 0.27 (30%) in RPBE. These are too few for a pass.", "A lower arrangement may exist. A fragment that is no step's reactant has seldom had such a start.", "Of 161 random states and tops on covered faces, a search twice as long from another seed found one lower by over 0.1 eV for 29 (18%), by 1.12 eV at most, and only a higher one for 25. It found one for 1 of the 2 that had none.", "In 14 random cases with no spin in the narrower cells, VASP's r²SCAN+rVV10 gave the saddles' heights over their two ends within 0.008 eV of this program's on average (1.0% of their mean size), and 0.04 eV at worst."], "outcome": "The top is a saddle that was converged on DFT's forces, with a negative curvature along its mode. DFT relaxations from its two sides gave the structures before and after it. Those could stop at 0.05 eV/Å, so either may be a shelf and no true minimum.", "top_above_the_reactants_eV": {"covered": {"rev-vdW-DF2": 0.37, "r²SCAN+rVV10": 0.31, "optB88-vdW": 0.48, "RPBE": 0.44, "range": "0.17 eV, 42% of their mean size (0.17 eV without RPBE)"}, "clean": {"rev-vdW-DF2": 0.39, "r²SCAN+rVV10": 0.33, "optB88-vdW": 0.5, "RPBE": 0.5}}, "top_above_the_free_molecule_eV": {"covered": {"rev-vdW-DF2": -2.12, "r²SCAN+rVV10": -3.02, "optB88-vdW": -2.17, "RPBE": 2.4, "range": "5.42 eV, 223% of their mean size (0.90 eV without RPBE)", "signs": "differ, but only by RPBE's"}, "clean": {"rev-vdW-DF2": -2.05, "r²SCAN+rVV10": -2.94, "optB88-vdW": -2.02, "RPBE": 2.06}}, "rise_of_the_top_from_the_clean_face_eV": {"rev-vdW-DF2": -0.07, "r²SCAN+rVV10": -0.08, "optB88-vdW": -0.16, "RPBE": 0.34, "range": "0.50 eV, 308% of their mean size (0.09 eV without RPBE)", "signs": "differ, but only by RPBE's"}, "rates": {"about": "By transition-state theory, at kT/h over the highest in free energy of the top and the two sides, with no tunnelling, diffusion or count of equivalent paths. Where two fragments meet, a constant is per site, and is to be multiplied by both coverages. The adsorbate's atoms vibrate harmonically on a rigid slab, with imaginary modes and those under 50 cm⁻¹ raised to that, which understates the entropy of what is loosely bound. They leave out the layer's own vibrations and the entropy of its arrangements. The products apart have no energy here, so no rise to them is counted.", "°C": [200, 300, 400], "forward": {"rev-vdW-DF2_zero_point_change_to_the_top_eV": -0.13, "rev-vdW-DF2_prefactor_over_the_top_at_300_°C_per_s": "4.8e+12", "log10_rate_constant_per_s": {"rev-vdW-DF2": [10.1, 10.6, 11.0], "r²SCAN+rVV10": [10.8, 11.2, 11.4], "optB88-vdW": [9.0, 9.7, 10.2], "RPBE": [9.3, 9.9, 10.4], "range": [1.8, 1.5, 1.2], "range_without_RPBE": [1.8, 1.5, 1.2]}}, "from_the_gas": {"about": "Of an ideal gas that is trapped at every collision, and then either leaves or takes this step, on 15 sites a nm². It assumes a free way to where the path begins, which may be a ready hole in the layer, so the real chance may be orders of magnitude lower.", "collisions_per_site_and_s_at_10_Pa": [4000.0, 3700.0, 3400.0], "log10_chance_per_collision_if_the_way_in_is_free": {"rev-vdW-DF2": [0.0, 0.0, 0.0], "r²SCAN+rVV10": [0.0, 0.0, 0.0], "optB88-vdW": [0.0, 0.0, 0.0], "RPBE": [-33.7, -29.6, -26.6], "range": [33.7, 29.6, 26.6], "range_without_RPBE": [0.0, 0.0, 0.0]}}}, "in_rev-vdW-DF2": {"apart": {"Rh(acac)3*": "C to 1 Rh (×5); O to 1 Rh (×3)"}, "along_the_path": {"before": {"eV_against_the_top_on_the_structures_mesh": -0.37, "parting_C11–H13_Å": 1.1, "bonded": "C to 1 Rh (×5); O to 1 Rh (×3)"}, "top": {"eV_against_the_top_on_the_structures_mesh": 0.0, "parting_C11–H13_Å": 1.4, "bonded": "C to 1 Rh (×6); H to 1 Rh; O to 1 Rh (×3)"}, "after": {"eV_against_the_top_on_the_structures_mesh": -0.55, "parting_C11–H13_Å": 2.34, "bonded": "C to 1 Rh (×5); H to 3 Rh; O to 1 Rh (×3)"}}, "at_the_top": {"bonds_to_the_slab_Å": {"C8–Rh(s)": [2.19], "C10–Rh(s)": [2.26], "C11–Rh(s)": [2.25], "H13–Rh(s)": [1.72], "O15–Rh(s)": [2.11], "C34–Rh(s)": [2.15], "O35–Rh(s)": [2.09], "C36–Rh(s)": [2.16], "C38–Rh(s)": [2.18], "O43–Rh(s)": [2.23]}, "own_bonds_Å": {"C2–C6": 1.5, "Rh1–O7": 2.04, "C6–O7": 1.27, "C6–C8": 1.44, "C8–C10": 1.47, "C10–C11": 1.47, "C11–H13": 1.4, "Rh1–O15": 2.09, "C10–O15": 1.36, "C16–C20": 1.51, "Rh1–O21": 2.0, "C20–O21": 1.28, "C20–C22": 1.4, "C22–C24": 1.41, "C24–C25": 1.51, "Rh1–O29": 2.02, "C24–O29": 1.28, "C30–C34": 1.52, "Rh1–O35": 2.03, "C34–O35": 1.41, "C34–C36": 1.47, "C36–C38": 1.45, "C38–C39": 1.51, "Rh1–O43": 2.08, "C38–O43": 1.38}, "bader_charge_e": -0.69, "bader_charges_e": {"Rh1": 1.35, "C2": 0.01, "C6": 0.79, "O7": -1.05, "C8": -0.11, "C10": 0.51, "C11": -0.09, "O15": -1.0, "C16": 0.02, "C20": 0.73, "O21": -1.05, "C22": -0.06, "C24": 0.76, "C25": 0.02, "O29": -1.06, "C30": 0.02, "C34": 0.42, "O35": -0.96, "C36": -0.07, "C38": 0.48, "C39": 0.02, "O43": -0.99}, "work_function_eV": {"the_layer_alone": 4.95, "with_it": 3.65}, "wavenumbers_cm-1": "686i 31 50 63 65 79 88 92 94 105 108 117 126 166 167 177 188 192 205 219 224 232 239 243 253 259 264 273 293 310 322 330 335 357 373 391 409 430 433 446 449 468 485 503 540 553 554 579 590 628 645 650 661 681 687 767 791 799 810 855 860 884 922 927 929 937 982 985 990 998 1002 1003 1011 1016 1017 1036 1060 1072 1129 1143 1182 1187 1207 1222 1238 1256 1331 1335 1341 1344 1347 1369 1377 1388 1394 1398 1401 1405 1415 1416 1417 1420 1421 1428 1454 1463 1508 1540 1561 2856 2861 2917 2919 2931 2949 2953 2983 2986 2992 3003 3007 3010 3011 3026 3030 3048 3052 3071 3109", "to_the_nearest_spectators_Å": ["O43–H(l) 2.26"], "structure_Å": "Rh1 0.00 0.00 3.03; C2 -3.02 -2.87 3.33; H3 -3.99 -3.01 2.84; H4 -3.10 -3.03 4.42; H5 -2.33 -3.63 2.93; C6 -2.42 -1.51 3.06; O7 -1.48 -1.15 3.83; C8 -2.99 -0.69 2.02; H9 -4.09 -0.88 1.97; C10 -2.67 0.74 1.91; C11 -3.67 1.75 2.24; H12 -3.24 2.70 2.61; H13 -4.45 2.37 1.26; H14 -4.52 1.38 2.83; O15 -1.36 1.11 1.90; C16 2.58 -1.19 6.22; H17 2.92 -0.69 7.13; H18 3.45 -1.43 5.59; H19 2.10 -2.15 6.48; C20 1.61 -0.35 5.43; O21 1.25 -0.89 4.32; C22 1.20 0.89 5.94; H23 1.61 1.19 6.90; C24 0.27 1.77 5.35; C25 -0.13 3.03 6.07; H26 -1.12 2.90 6.52; H27 0.58 3.29 6.87; H28 -0.20 3.86 5.36; O29 -0.31 1.60 4.23; C30 1.18 -3.56 2.84; H31 2.08 -4.21 2.84; H32 1.00 -3.19 3.86; H33 0.33 -4.17 2.52; C34 1.37 -2.39 1.90; O35 0.21 -1.59 1.79; C36 2.61 -1.60 2.00; H37 3.47 -2.15 2.41; C38 2.74 -0.16 2.03; C39 3.96 0.43 2.71; H40 4.83 -0.24 2.65; H41 4.23 1.40 2.26; H42 3.71 0.62 3.77; O43 1.68 0.73 2.05; Rh(s) -2.46 -1.02 -0.09; Rh(s) -3.75 1.39 0.02; Rh(s) -1.04 1.40 -0.16; Rh(s) 1.64 -3.23 -0.06; Rh(s) 0.24 -0.98 -0.21; Rh(s) 3.03 -0.90 0.00; Rh(s) 1.63 1.38 -0.09; H(l) 1.63 2.79 2.98"}}, "notes": ["In RPBE the reactant lies above the free molecule at this structure, so barriers and rates from that state mean little there."], "doubts": ["The barrier to getting through the layer from the gas has no estimate here, and may be what limits this step."], "run_times": ["a search for a fragment's layers with the learned potential PET-MAD (226 atoms): 5,466 s on 16 vCPUs (AMD EPYC).", "anneals by molecular dynamics, and relaxations with a learned potential, and not DFT (114 atoms): 126 s on one shared H100.", "relaxations with a learned potential, and not DFT (114 atoms): 2 s on one shared H100.", "rev-vdW-DF2 relaxation of a slab in our DFT code, 5 runs (114 atoms): 169 to 388 s each on 16 vCPUs (AMD EPYC).", "rev-vdW-DF2 single point on a slab in our DFT code, with a search for lower electronic states, 2 runs (114 atoms): 245 to 1,282 s each on 16 vCPUs (AMD EPYC, Intel Xeon).", "a search for a fragment's poses with the learned potential PET-MAD (143 atoms): 920 s on 16 vCPUs (AMD EPYC).", "a search for a step's saddles with the learned potential PET-MAD, 2 runs (143 to 157 atoms): 905 to 1,937 s each on 16 vCPUs (AMD EPYC).", "a search for a fragment's poses among spectators with the learned potential PET-MAD (157 atoms): 820 s on 16 vCPUs (Intel Xeon).", "rev-vdW-DF2 search for a saddle and its ends in our DFT code, with the learned potential PET-MAD choosing the steps (157 atoms): 9,493 s on 16 vCPUs (Intel Xeon).", "r²SCAN+rVV10 single point on a slab in our DFT code, with a search for lower electronic states, 2 runs (114 to 157 atoms): 376 to 645 s each on 16 vCPUs (AMD EPYC, Intel Xeon).", "optB88-vdW single point on a slab in our DFT code, with a search for lower electronic states, 2 runs (114 to 157 atoms): 127 to 509 s each on 16 vCPUs (AMD EPYC, Intel Xeon).", "RPBE single point on a slab in our DFT code, with a search for lower electronic states, 2 runs (114 to 157 atoms): 92 to 111 s each on 16 vCPUs (AMD EPYC).", "a run of our DFT code that needed more memory (157 atoms): 594 s on 16 vCPUs (AMD EPYC).", "rev-vdW-DF2 single point on a slab in our DFT code, with a search for lower electronic states (157 atoms): 1,452 s on 32 vCPUs (Intel Xeon).", "rev-vdW-DF2 force constants of an adsorbate by finite differences in our DFT code, 8 runs (157 atoms): 1,353 to 5,048 s each on 16 vCPUs (AMD EPYC, Intel Xeon)."]}